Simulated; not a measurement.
{"formula": "KCu2VBr8", "space_group": "P-1", "property": "magnetic ground state among collinear orders", "method": {"name": "r²SCAN+rVV10", "program": "dft", "known_error": "On insulators without a U in our tests, it told rightly whether a magnet has a net moment or is an antiferromagnet in 124 of 135, missed measured ordered moments by 0.4 μB on average, and gave an order to 9 of 22 that really have none. Its competing phases and elements may have used any of our builds. Put on one zero, their energies agreed within 0.13 meV per atom in nine of ten, but about one magnetic run in fifty ended in another state."}, "notes": ["The moments are spins alone, and a site's is that within a sphere whose radius is about 0.4 of its atom's shortest bond.", "A label such as Br2 counts that element's sites, in the structure's order.", "r²SCAN binds monovalent Cu in halides too weakly against divalent Cu and the metal, by 0.3 to 0.5 eV for each Cu atom in our tests against measurement. So it makes the real CuCl, CuBr and CuI unstable, and halides with less Cu too stable.", "Without a U, the gap in r²SCAN+rVV10 of a compound with moments on an open d shell can be several times too narrow."], "caution": "Some of these results are doubtful; see the notes after them.", "structure": {"cell": {"a": 6.322, "b": 6.695, "c": 8.559, "alpha": 71.24, "beta": 80.27, "gamma": 83.26}, "sites": [["K", "1a", 0, 0, 0], ["Cu", "2i", 0.4665, 0.5284, 0.8105], ["V", "1g", 0, 0.5, 0.5], ["Br", "2i", 0.0798, 0.513, 0.7789], ["Br", "2i", 0.1545, 0.8345, 0.3668], ["Br", "2i", 0.3587, 0.3018, 0.4597], ["Br", "2i", 0.5004, 0.7764, 0.9565]], "relaxed_in": "r²SCAN+rVV10", "starting_structure": "a calculated one from the Alexandria database"}, "values": {"magnetic_order": "antiferromagnetic", "kind_of_order_is_decided_in_this_method": true, "net_moment_μB_per_formula_unit": 0.0, "site_moments_μB": {"Cu": [0.3, -0.3], "V": [1.16, -1.16], "Br2": [0.06, -0.06], "Br3": [0.04, -0.04], "Br4": [0.08, -0.08]}, "list_of_orders": [{"order": "the ground state's order (spins opposed in none of the V–V pairs at 6.33 Å, all at 6.72 Å and none at 8.60 Å)", "energy_meV_per_magnetic_atom": -59}, {"order": "parallel spins on V with Cu opposed", "energy_meV_per_magnetic_atom": -46}, {"order": "spins opposed in all of the V–V pairs at 6.33 Å, all at 6.72 Å and all at 8.60 Å", "energy_meV_per_magnetic_atom": -45}, {"order": "spins opposed in all of the V–V pairs at 6.33 Å, none at 6.72 Å and all at 8.60 Å", "energy_meV_per_magnetic_atom": -30}, {"order": "parallel spins", "energy_meV_per_magnetic_atom": 0}]}, "ground_state": {"method": "r²SCAN+rVV10", "program": "dft", "energy_above_hull_meV_per_atom": 64}, "notes_on_the_results": {"notes": ["By their coarse meshes of k-points, the list's energies can be several meV off.", "Spins are parallel out to 6.32 Å, and opposed in all of the V–V pairs at 6.70 Å and in none at 8.56 Å. The spins form alternating (010) layers, 6.3 Å apart.", "This is the lowest state found from 23 collinear starts. The list's distances and energies, per V, are from rougher runs with fewer k-points, on the structure relaxed from parallel spins. With the two compared states relaxed and with the full k-points, this state lies 18.4 meV per V below the state whose large V spins are parallel. The list leaves out further states, from −32 up."]}}